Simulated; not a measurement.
{"formula": "MgZnSe2", "space_group": "Pmn2_1", "property": "point defect", "of": {"defect": "Al on Mg's site"}, "method": {"name": "DD-RSH-CAM supercell at one k-point, with the atoms held where r²SCAN+rVV10 left them after a search in PBEsol, and corrected for its size", "program": "VASP 6.6.1, with our DFT code for the band gap and the permittivities, and pydefect 0.10.1 for the correction", "known_error": "Seventeen donors' levels were 0.19 eV from measured ones on average, but the six deeper than 0.1 eV were 0.4 off and the worst 1.7."}, "notes": ["Charges from +1 to −1 were calculated, in a supercell of 48 atoms whose images lie 10.0 Å apart. There, at one mean-value k-point, away from Γ, VASP relaxed twelve defect structures with PBEsol, and then, with r²SCAN+rVV10, the best at each charge that the defect held. A relaxation stops, often at its first step in the second functional, once it is predicted to gain under 4 meV more in the first or 8 meV in the second, and that gain is counted. One that runs out of steps may have up to 50 meV left. The size correction (after Kumagai and Oba) uses a static permittivity of 7.8 to 8.0 by axis.", "Only the nearest neighbours are listed, so longer bonds may be left out.", "A shallow level's depth isn't the hybrid's own, since the model takes its mass and permittivity from the study in r²SCAN.", "The remaining notes are on the crystal's structure and ground state.", "The gap in r²SCAN+rVV10 is typically 20 to 30% too narrow, by our tests."], "caution": "Some of these results are doubtful; see the notes after them.", "values": {"host_band_gap_eV": 3.77, "stable_charges": [1, 0], "transition_levels": [{"charges": "+1/0", "above_valence_band_eV": 3.73, "below_conduction_band_eV": 0.04, "kind": "shallow donor"}]}, "structure": {"cell": {"a": 4.08, "b": 8.203, "c": 5.783}, "sites": [["Mg", "2a", 0, 0.1315, 0], ["Zn", "2a", 0, 0.6188, 0.004], ["Se", "2a", 0, 0.3832, 0.264], ["Se", "2a", 0, 0.8679, 0.2374]], "relaxed_in": "r²SCAN+rVV10", "starting_structure": "a calculated one from the Alexandria database"}, "ground_state": {"method": "r²SCAN+rVV10", "program": "our DFT code", "energy_above_hull_meV_per_atom": 25, "magnetic_order": "none"}, "notes_on_the_results": {"notes": ["VASP then ran DD-RSH-CAM on three of the defect's structures and on the perfect cell, with the atoms held. Those are the states that were stable in r²SCAN or might become so, and the hybrid hasn't tested any other charge. The valence-band top is the perfect cell's highest level, moved by r²SCAN's step from its k-point to the true top, and the gap of 3.8 eV is DD-RSH-CAM's by our DFT code. DD-RSH-CAM's share of exact exchange falls from 100% at short range to 19% at long range, which is the inverse of the crystal's electronic permittivity, and is half way between at 0.4 Å.", "As the Fermi level rises through the gap, the defect's charge goes from +1 to 0. (+1/0) is shallow: no deeper state of its electron was found, and a hydrogen-like model with a calculated band mass of 0.18 free-electron masses binds it by roughly 0.039 eV. No negative state was found to be stable in the gap (though the crossing (+1/−1) lies only 0.05 eV inside the conduction band).", "Counting from the valence-band top, the study from r²SCAN+rVV10's energies, in HSE06's gap of 3.0 eV, has (+1/0) shallow, about 0.039 eV from the conduction-band bottom by a hydrogen-like model.", "At a charge of +1, it has 4 Se at 2.41 to 2.43 Å, where Mg had 4 Se at 2.55 Å.", "Another form of this crystal is 1 meV per atom lower, so this one may be unstable to a distortion that this supercell can't hold."]}, "run_times": {"this_property": ["Our DFT code, r²SCAN DFPT permittivity and Born charges with their ground state (8 atoms, 80 k-points, 350-point k-mesh for the density and further k-points of its own for the field's response): 69 s on 16 vCPUs (Intel Xeon).", "Our DFT code, RPA@r²SCAN dielectric matrix at one q-point with its ground state (8 atoms, 4 k-points, 807 empty bands, 150 eV screening cutoff): 28 s on 16 vCPUs (Intel Xeon).", "Our DFT code, DD-RSH-CAM single point (8 atoms, 64 k-points): 44 s on 16 vCPUs (Intel Xeon).", "Our DFT code, r²SCAN single point, 2 runs (8 atoms): 10 s (48 k-points) and 13 s (210 k-points) on 4 vCPUs.", "Our DFT code, r²SCAN single point with band energies, 3 runs (8 atoms): from 6 s (48 k-points, bands at 4 k-points) to 13 s (48 k-points, bands at 87 k-points) on 4 vCPUs (AMD EPYC), summing to 26 s.", "Our DFT code, HSE06 single point (8 atoms, 64 k-points): 44 s on 16 vCPUs (Intel Xeon).", "Our DFT code, r²SCAN DFPT Γ-point phonons, permittivity and Born charges with their ground state (8 atoms, 80 k-points, 350-point k-mesh for the density and further k-points of its own for the field's response): 2.2 min on 4 vCPUs (AMD EPYC 9R45).", "pydefect, finite-size charge corrections, 16 runs: 2 to 3 s each on 4 vCPUs, summing to 39 s.", "Its runs, timed or not, include those on the perfect crystal, and the semilocal search for the defect's structures."]}}